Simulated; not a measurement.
{"formula": "CaYIn6", "space_group": "P4/mmm", "property": "electric field gradients and quadrupole couplings", "method": {"name": "r²SCAN", "program": "dft", "known_error": "In our tests on 74 crystals, 83 quadrupole couplings of various elements lay typically 10% from the measured ones, and within 25% four times in five, though small ones can be far off."}, "notes": ["The gradients are for atoms at rest. Vzz is the tensor's principal value of largest size. A coupling is the size of eQVzz/h, for the isotope's tabulated quadrupole moment Q (Stone, IAEA, INDC(NDS)-0833, 2021). A site's number counts its element's sites in the structure's order.", "Spin–orbit coupling is left out, which can move the gradients at and beside In. In our tests it moved some heavy elements' by next to nothing, and Bi's in Bi₂Se₃ by over half."], "caution": "Some of these results are doubtful; see the notes after them.", "values": {"sites": {"Ca": {"Vzz_1e21_V_per_m2": 0.33, "asymmetry": 0.0, "isotope": "43Ca", "quadrupole_coupling_size_MHz": 0.33, "highest_NQR_line_MHz": 0.071}, "Y": {"Vzz_1e21_V_per_m2": -0.9, "asymmetry": 0.0}, "In1": {"Vzz_1e21_V_per_m2": 6.44, "asymmetry": 0.0, "Vzz_axis": "along c", "isotope": "115In", "quadrupole_coupling_size_MHz": 120, "highest_NQR_line_MHz": 20.0}, "In2": {"Vzz_1e21_V_per_m2": 11.6, "asymmetry": 0.0, "Vzz_axis": "along c", "isotope": "115In", "quadrupole_coupling_size_MHz": 217, "highest_NQR_line_MHz": 36.1}, "In3": {"Vzz_1e21_V_per_m2": 9.55, "asymmetry": 0.06, "Vzz_axis": "at right angles to c", "isotope": "115In", "quadrupole_coupling_size_MHz": 178, "highest_NQR_line_MHz": 29.7}}}, "structure": {"cell": {"a": 4.638, "c": 9.302}, "sites": [["Ca", "1a", 0, 0, 0], ["Y", "1b", 0, 0, 0.5], ["In", "1c", 0.5, 0.5, 0], ["In", "1d", 0.5, 0.5, 0.5], ["In", "4i", 0, 0.5, 0.2509]], "relaxed_in": "r²SCAN", "starting_structure": "a calculated one, made by putting other elements into a structure from the Materials Project or the Crystallography Open Database and relaxing it with the learned potential PET-OMat"}, "ground_state": {"method": "r²SCAN", "program": "dft", "energy_above_hull_meV_per_atom": 20, "magnetic_order": "none"}, "notes_on_the_results": {"notes": ["By Löwdin's projections, In1's p orbital along the axis of Vzz holds 0.58 electrons, and the two across it 0.71 each on average; In2's p orbital along the axis of Vzz holds 0.55 electrons, and the two across it 0.73 each on average; In3's p orbital along the axis of Vzz holds 0.57 electrons, and the two across it 0.72 each on average. These counts move charge from anions to cations, so they compare only between sites with like neighbours, and to about 0.03 electron. In our tests an imbalance of under 0.2 electron followed the gradient poorly.", "At Ca and Y, a coarser mesh of k-points may change the gradient by up to a quarter, or by 0.04 × 10²¹ V/m² where it is small."]}, "run_times": {"this_property": ["r²SCAN single point with electric field gradients (8 atoms, 1,944 k-points): 13 s on 16 vCPUs (AMD EPYC).", "r²SCAN single point with electric field gradients (8 atoms, 968 k-points): 21 s on 4 vCPUs (AMD EPYC).", "r²SCAN single point (8 atoms, 432 k-points): 18 s on 4 vCPUs (AMD EPYC).", "Together these used 6.1 vCPU-minutes."]}}